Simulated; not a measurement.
{"material": "amorphous Al₆₃Si₃₇ oxide", "family": "silicate glasses and oxynitrides", "design": {"base": "Al", "second": "Si", "second_percent": 37, "third": null, "third_percent": 0, "fourth": null, "fourth_percent": 0, "nitrogen": 0}, "nominal_atomic_percent": {"Al": 23.46, "O": 62.76, "Si": 13.78}, "method": "One cell of this glass, which learned potentials quenched from the melt and DFT then relaxed. One cell's values scatter about the glass's. Springs kept the hot anions from pairing. So fast a quench leaves more disorder than a real glass has, and the composition may really crystallise or unmix. VASP then calculated the cells in r²SCAN+rVV10 at one k-point, without spin. A cell counts as relaxed if no force is over 0.15 eV/Å. A learned potential proposes how the ions follow a strain or a field, and directions in which it slides are pinned. That can leave one cell's modulus a fifth too high. The moduli are Voigt's averages, an upper bound. Neighbours are counted within 1.32 times the cation's usual distance to its three nearest anions, and their means are over the cations. The mean bond length averages each kind of bond's median. The formation energy is from the elements' crystals and molecules, whose runs had their own cutoff and k-meshes, with no correction. The electrons' responses are plain r²SCAN's. The spectrum is of independent electrons on a finer mesh, with the empty bands raised by HSE06's shift. Tauc's line is fitted where α is 30,000 to 200,000 per cm, and no gap is given where it ends well below the cells' lowest transitions. The index is at 633 nm, from ε∞ in a finite field, with that spectrum's dispersion.", "check_against_measurements": {"summary": "Against measurements on dense films and bulk glasses of oxides and oxynitrides, this method's mean error, and its root-mean-square error in a change, were: density 1% low and 5% (45 cases); Young's modulus 18% low and 21% (29 cases); index 1% high and 3% (34 cases); dielectric constant κ 3% low and 37% (76 cases); Tauc gap 13% low and 23% (31 cases, and 1 with no value). Over amorphous materials of all sorts, they were 1% high and 2% for 50 bond lengths, and 1% high and 13% for 53 coordination numbers. No formation energy or thermal conductivity was compared.", "properties": {"density": {"bar": "met", "least_change_taken_as_resolved": "12%"}, "Young's modulus": {"bar": "missed, with an error in a change of 21% (23% among films), against a bar of 11% and 64% for predicting no change", "least_change_taken_as_resolved": "26%"}, "refractive index": {"bar": "missed, with an error in a change of 4.1% among films, against a bar of 3.5% and 19% for predicting no change", "least_change_taken_as_resolved": "7%"}, "dielectric constant κ": {"bar": "missed, with an error in a change of 37% (45% among films), against a bar of 15% and 90% for predicting no change", "least_change_taken_as_resolved": "45%"}, "Tauc gap": {"bar": "missed, with an error in a change of 23%, against a bar of 9% and 39% for predicting no change", "least_change_taken_as_resolved": "26%"}, "mean bond length": {"bar": "missed, with an error in a change of 2.7% among films, against a bar of 2% and 22% for predicting no change", "least_change_taken_as_resolved": "4%"}, "mean coordination number": {"bar": "missed, with an error in a change of 13% (15% among films), against a bar of 10% and 69% for predicting no change", "least_change_taken_as_resolved": "17%"}}}, "atoms_in_the_cell": {"Al": 24, "O": 64, "Si": 14}, "density_g_per_cm3": 2.755, "youngs_modulus_gpa": 97.135, "mean_coordination": 4.158, "mean_bond_length_angstrom": 1.729, "formation_energy_ev_per_atom": -3.093, "static_dielectric_constant": 6.825, "refractive_index": 1.591, "tauc_gap_ev": 6.08, "bulk_modulus_gpa": 68.731, "shear_modulus_gpa": 38.41, "electronic_dielectric_constant": 2.499, "hse06_gap_between_levels_at_gamma_ev": 5.674, "failures": [], "structure_from_the_learned_potential": {"cubic_cell_side_angstrom": 10.782, "positions_angstrom": {"Al": [[0.99, 8.905, 7.976], [9.195, 1.541, 3.45], [2.23, 3.901, 2.155], [3.108, 10.778, 8.515], [4.837, 3.847, 0.455], [0.601, 0.889, 9.667], [5.57, 8.104, 4.86], [3.915, 7.818, 7.523], [10.495, 3.966, 9.619], [1.942, 3.076, 7.865], [2.244, 10.343, 3.693], [6.432, 1.755, 1.653], [1.265, 4.695, 4.736], [3.677, 6.301, 0.451], [1.304, 7.466, 0.882], [1.733, 6.175, 8.553], [4.527, 4.965, 8.356], [2.928, 7.435, 3.655], [8.247, 7.484, 5.778], [8.21, 3.575, 1.233], [7.797, 1.973, 9.696], [5.045, 8.865, 1.735], [3.251, 0.782, 0.796], [0.727, 7.821, 5.369]], "O": [[3.333, 6.142, 7.803], [0.515, 2.416, 8.868], [0.796, 4.67, 2.917], [10.725, 1.043, 0.455], [4.283, 1.995, 5.112], [7.903, 0.378, 6.447], [8.803, 0.921, 8.778], [4.178, 8.12, 5.86], [7.02, 0.846, 0.2], [1.552, 0.721, 4.759], [4.39, 2.173, 10.696], [9.749, 7.834, 9.556], [2.747, 7.151, 1.872], [0.837, 9.543, 6.355], [3.962, 10.425, 3.936], [7.375, 6.685, 9.892], [2.345, 0.567, 9.993], [6.358, 0.548, 4.386], [9.824, 7.595, 5.126], [10.421, 1.031, 6.588], [0.714, 8.999, 0.44], [5.259, 7.702, 8.57], [3.595, 4.696, 1.389], [0.089, 10.027, 9.047], [4.168, 10.12, 0.968], [2.18, 6.726, 10.237], [6.699, 9.219, 10.01], [7.867, 4.744, 5.641], [7.16, 8.972, 5.174], [9.002, 4.8, 2.084], [8.849, 2.939, 7.216], [8.81, 2.564, 4.731], [8.959, 9.811, 0.38], [4.678, 5.173, 10.083], [10.781, 1.92, 2.911], [2.799, 3.861, 3.854], [10.702, 6.729, 1.545], [5.115, 7.487, 0.466], [10.565, 4.381, 5.603], [1.758, 8.707, 4.038], [2.452, 3.711, 6.191], [1.269, 4.55, 8.609], [2.159, 2.327, 1.383], [8.87, 10.694, 3.976], [6.413, 3.495, 1.089], [1.866, 6.397, 4.779], [2.088, 0.962, 7.361], [1.878, 0.103, 2.063], [4.683, 0.636, 8.466], [2.774, 9.08, 8.223], [8.848, 3.172, 10.426], [5.954, 5.089, 7.439], [8.286, 7.204, 7.472], [3.806, 3.211, 8.365], [6.687, 9.549, 1.833], [4.708, 7.936, 3.298], [5.027, 4.483, 5.15], [4.935, 1.635, 2.525], [6.333, 2.663, 9.025], [0.919, 7.274, 7.432], [0.381, 4.332, 0.487], [9.545, 5.333, 9.013], [8.058, 2.064, 2.214], [6.564, 6.681, 5.274]], "Si": [[8.724, 6.687, 8.924], [6.334, 5.167, 5.904], [7.365, 10.011, 0.451], [4.86, 0.948, 4.011], [8.969, 1.308, 7.226], [4.854, 2.09, 9.071], [6.124, 7.715, 9.886], [10.513, 5.168, 1.734], [0.842, 1.338, 1.726], [1.032, 0.39, 6.197], [3.724, 3.494, 5.136], [10.174, 9.152, 10.36], [7.643, 10.55, 4.975], [9.109, 3.705, 5.772]]}}, "structure_relaxed_by_dft": {"cubic_cell_side_angstrom": 10.756, "positions_angstrom": {"Al": [[0.966, 8.872, 7.956], [9.176, 1.545, 3.442], [2.196, 3.9, 2.135], [3.102, 10.74, 8.498], [4.814, 3.844, 0.461], [0.601, 0.89, 9.643], [5.55, 8.096, 4.847], [3.906, 7.802, 7.514], [10.487, 3.956, 9.611], [1.937, 3.059, 7.845], [2.237, 10.313, 3.685], [6.405, 1.758, 1.649], [1.274, 4.677, 4.737], [3.664, 6.288, 0.445], [1.301, 7.461, 0.861], [1.726, 6.158, 8.521], [4.509, 4.945, 8.326], [2.911, 7.405, 3.634], [8.216, 7.456, 5.746], [8.186, 3.574, 1.242], [7.791, 1.977, 9.676], [5.029, 8.839, 1.736], [3.254, 0.787, 0.791], [0.726, 7.791, 5.358]], "O": [[3.323, 6.125, 7.764], [0.501, 2.411, 8.843], [0.788, 4.687, 2.931], [10.694, 1.043, 0.453], [4.286, 1.98, 5.122], [7.882, 0.36, 6.439], [8.784, 0.906, 8.768], [4.176, 8.137, 5.863], [6.999, 0.854, 0.199], [1.553, 0.73, 4.741], [4.392, 2.162, 10.669], [9.738, 7.829, 9.51], [2.731, 7.135, 1.858], [0.824, 9.516, 6.335], [3.955, 10.389, 3.935], [7.371, 6.663, 9.88], [2.343, 0.575, 9.968], [6.361, 0.549, 4.358], [9.796, 7.56, 5.1], [10.39, 1.04, 6.559], [0.723, 8.997, 0.427], [5.244, 7.666, 8.557], [3.574, 4.694, 1.39], [0.084, 10.018, 9.015], [4.163, 10.095, 0.961], [2.171, 6.716, 10.198], [6.686, 9.196, 9.987], [7.857, 4.746, 5.616], [7.148, 8.944, 5.152], [8.971, 4.804, 2.091], [8.815, 2.934, 7.214], [8.78, 2.552, 4.731], [8.936, 9.794, 0.391], [4.651, 5.157, 10.05], [0.001, 1.942, 2.901], [2.782, 3.825, 3.832], [10.664, 6.733, 1.522], [5.104, 7.463, 0.473], [10.554, 4.35, 5.611], [1.742, 8.679, 4.023], [2.444, 3.699, 6.175], [1.29, 4.53, 8.613], [2.163, 2.319, 1.369], [8.876, 10.668, 3.969], [6.395, 3.497, 1.084], [1.879, 6.377, 4.778], [2.077, 0.953, 7.352], [1.874, 0.1, 2.06], [4.681, 0.615, 8.439], [2.752, 9.047, 8.21], [8.839, 3.172, 10.414], [5.939, 5.05, 7.416], [8.259, 7.178, 7.444], [3.799, 3.192, 8.337], [6.667, 9.531, 1.842], [4.687, 7.909, 3.291], [5.013, 4.476, 5.111], [4.91, 1.64, 2.523], [6.331, 2.651, 8.991], [0.907, 7.244, 7.393], [0.401, 4.316, 0.515], [9.546, 5.323, 9.0], [8.032, 2.063, 2.216], [6.533, 6.669, 5.265]], "Si": [[8.71, 6.669, 8.896], [6.317, 5.151, 5.882], [7.341, 9.994, 0.457], [4.853, 0.942, 4.008], [8.944, 1.301, 7.216], [4.853, 2.074, 9.04], [6.113, 7.688, 9.872], [10.485, 5.174, 1.745], [0.841, 1.337, 1.722], [1.026, 0.391, 6.178], [3.714, 3.478, 5.117], [10.148, 9.147, 10.331], [7.637, 10.517, 4.959], [9.088, 3.696, 5.77]]}}, "run_times": ["melt and quench on the learned potential PET-MAD-S 1.6 (with VASP's single points, to correct its pressure), 6 runs (102 atoms): 2,758 to 7,194 s each on 4 vCPUs (AMD EPYC, Intel Xeon).", "r²SCAN+rVV10 relaxation in VASP, 6 runs (102 atoms): 183 to 449 s each on 16 vCPUs (AMD EPYC, Intel Xeon).", "r²SCAN response to a field in VASP, 4 runs (102 atoms): 922 to 1,826 s each on 16 vCPUs (AMD EPYC).", "r²SCAN+rVV10 force constants in VASP, 4 runs (102 atoms): 426 to 486 s each on 16 vCPUs (AMD EPYC, Intel Xeon).", "r²SCAN+rVV10 elastic constants in VASP, 6 runs (102 atoms): 752 to 1,011 s each on 16 vCPUs (AMD EPYC).", "HSE06 levels in VASP, 4 runs (102 atoms): 116 to 125 s each on 16 vCPUs (AMD EPYC).", "r²SCAN optical spectrum in VASP, 4 runs (102 atoms): 314 to 510 s each on 16 vCPUs (AMD EPYC, Intel Xeon)."]}